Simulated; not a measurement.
{"formula": "Sc5TiIn6", "space_group": "Immm", "property": "orbital make-up of the electronic states", "method": {"name": "r²SCAN, with Löwdin's projections of the states", "program": "our DFT code", "known_error": "In our tests on 61 crystals, our DFT code and VASP agreed within 0.05 eV on a centre and 1 point on a share nine times in ten, but another choice of orbitals often changes a share by 10 to 60% of itself, and typically moves a centre by 0.1 eV, or by 0.3 for an early metal's d and 0.7 for a metal's p."}, "notes": ["Our DFT code projects the states on free atoms' orbitals, made orthogonal by Löwdin's method, and our own script averages over energy, so counts and shares are approximate.", "A shell's centre is the mean energy of the middle 80% of its filled states, over all its element's atoms, and its marks are the means around their 10% and 90% points. Its count includes its share of the bonds, so a formally empty shell has one too.", "Energies are from the Fermi level, and states are counted down to −17 eV. A shell may have gaps between its marks, so its centre is a mean and needn't be a level. Weight in a distant band can pull a mark far out, and the centre too.", "Densities of states are of both spins, and are converged to about 5%, except beside narrow peaks and in dips. Those at the Fermi level are averaged over about 0.1 eV, so beside a steep edge they take in its tail.", "The rest of the states lies in shells that aren't named, such as most elements' outer s, or in no orbital, as between the atoms. Most metals' empty p shells aren't projected on, so their neighbours' counts and shares take in part of that weight.", "The d shell of Sc is wide enough to take in part of the neighbours' states, so its weight in the filled states and at the Fermi level can be too high.", "These states are calculated without spin–orbit coupling, which would split In 5p.", "The remaining notes are on the crystal's structure and ground state.", "r²SCAN can give a metal moments that are too large, or that the real one lacks, and can choose the wrong order."], "values": {"filled_shells": {"Sc 3d": {"electrons_per_atom": 1.9, "centre_eV": -1.49, "lower_mark_eV": -4.7, "upper_mark_eV": -0.3}, "Ti 3d": {"electrons_per_atom": 2.9, "centre_eV": -1.33, "lower_mark_eV": -3.4, "upper_mark_eV": -0.4}, "In 5s": {"electrons_per_atom": 1.1, "centre_eV": -5.98, "lower_mark_eV": -8.2, "upper_mark_eV": -2.8}, "In 5p": {"electrons_per_atom": 2.5, "centre_eV": -2.65, "lower_mark_eV": -6.5, "upper_mark_eV": -0.8}}, "states_at_the_fermi_level_per_eV_per_atom": 0.48, "mean_states_per_eV_per_atom_in_ranges_from_the_fermi_level": {"−1.5 to 0 eV": 0.66, "−0.3 to 0 eV": 0.49, "0 to 0.3 eV": 0.47, "0 to 1.5 eV": 0.75}, "shares_at_the_fermi_level_percent": {"Sc 3d": 66, "In 5p": 17, "Ti 3d": 9, "In 5s": 2, "the rest": 7}, "states_at_the_fermi_level_per_eV_per_atom_of_its_element": {"Sc 3d": 0.76, "Ti 3d": 0.5, "In 5s": 0.023, "In 5p": 0.16}}, "structure": {"cell": {"a": 4.459, "b": 8.77, "c": 13.361}, "sites": [["Sc", "2a", 0, 0, 0], ["Sc", "4i", 0, 0, 0.3396], ["Sc", "4j", 0.5, 0, 0.1679], ["Ti", "2d", 0.5, 0, 0.5], ["In", "4h", 0, 0.2503, 0.5], ["In", "8l", 0, 0.2503, 0.1657]], "relaxed_in": "r²SCAN", "starting_structure": "a calculated one from the Alexandria database"}, "ground_state": {"method": "r²SCAN", "program": "our DFT code", "energy_above_hull_meV_per_atom": 0, "magnetic_order": "antiferromagnetic"}, "notes_on_the_results": {"notes": ["Within 1.5 eV of the Fermi level the density of states, per eV and atom and averaged over about 0.1 eV, is highest (1.22) at +0.95 eV. Within 1.5 eV of the Fermi level it is lowest (0.42) at +0.55 eV."]}, "run_times": {"this_property": ["Our DFT code, r²SCAN single point with density of states (24 atoms, 96 k-points, 600-point k-mesh for the density of states, spin-polarised): 1.9 min on 16 vCPUs (AMD EPYC)."]}}